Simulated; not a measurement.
{"formula": "Ca2AlMoO5", "space_group": "Cc", "property": "a calculation that gave no result", "of": {"calculation": "magnetocrystalline anisotropy", "settings": {"functional": "r2SCAN", "self-consistent": false}}, "method": {"name": "magnetocrystalline anisotropy, for the crystal as relaxed in r²SCAN+U (U = 2.7 eV on Mo)", "program": "dft"}, "notes": ["The remaining notes are on the crystal's structure and ground state.", "The gap in r²SCAN+U may be too narrow, but a U on Mo or W can also open a gap in a crystal that is really a metal.", "r²SCAN+U can choose the wrong magnetic order, or give one to a crystal that really has none."], "structure": {"cell": {"a": 15.267, "b": 5.768, "c": 5.623, "beta": 110.55}, "sites": [["Ca", "4a", 0, 0.2185, 0], ["Ca", "4a", 0.2289, 0.2735, 0.1368], ["Al", "4a", 0.361, 0.1756, 0.7741], ["Mo", "4a", 0.1134, 0.2518, 0.5696], ["O", "4a", 0.0904, 0.4465, 0.8533], ["O", "4a", 0.1356, 0.0514, 0.2872], ["O", "4a", 0.2621, 0.3399, 0.7515], ["O", "4a", 0.3588, 0.0733, 0.4658], ["O", "4a", 0.465, 0.3337, 0.8897]], "relaxed_in": "r²SCAN+U (U = 2.7 eV on Mo)", "starting_structure": "a calculated one from the Materials Project"}, "ground_state": {"method": "r²SCAN+U", "program": "dft", "energy_above_hull_meV_per_atom": 26, "magnetic_order": "antiferromagnetic"}, "notes_on_the_results": {"notes": ["The anisotropy is not settled, since second variation couldn't be solved, and self-consistent runs alone aren't made for an order of so low a symmetry. The finest k-mesh has 48 points, with a smearing of 0.05 eV."]}, "run_times": {"this_calculation": ["r²SCAN single point with force-theorem magnetic anisotropy, stopped by an error (18 atoms, 48 k-points, spin-polarised): 51 s on 16 vCPUs (AMD EPYC).", "r²SCAN single point (18 atoms, 48 k-points, spin-polarised): 25 s on 16 vCPUs (AMD EPYC).", "pymatgen, Ewald sums of magnetic dipoles: 1 s on 4 vCPUs (AMD EPYC).", "Together these used 20 vCPU-minutes."]}}